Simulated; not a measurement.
{"formula": "Mn2Au5", "space_group": "C2/m", "property": "altermagnetism and spin splitting", "method": {"name": "r²SCAN", "program": "dft", "known_error": "Its classing of a given order agreed with a second analysis for all 137 antiferromagnets in our tests, so it is as sure as the calculated order and structure."}, "notes": ["In the calculated order, spins are opposed in all of the Mn–Mn pairs at 2.98 Å and in none at 3.93 Å. The real crystal's pattern can be another.", "The values leave out spin–orbit coupling.", "The remaining notes are on the crystal's structure and ground state.", "r²SCAN can give a metal moments that are too large, or that the real one lacks, and can choose the wrong order."], "structure": {"cell": {"a": 9.293, "b": 3.929, "c": 6.519, "beta": 97.79}, "sites": [["Mn", "4i", 0.4245, 0, 0.2837], ["Au", "2a", 0, 0, 0], ["Au", "4i", 0.1359, 0, 0.4287], ["Au", "4i", 0.2842, 0, 0.8543]], "relaxed_in": "r²SCAN", "starting_structure": "a measured one from the Crystallography Open Database"}, "values": {"is_altermagnet": false, "largest_spin_moment_within_a_sphere_μB": 4.28}, "ground_state": {"method": "r²SCAN", "program": "dft", "energy_above_hull_meV_per_atom": 7, "magnetic_order": "antiferromagnetic"}, "notes_on_the_results": {"notes": ["It isn't an altermagnet, since an inversion takes one spin's atoms to the other's, which makes the two spins' bands the same at every k-point. None of the orders that were searched is one."]}}